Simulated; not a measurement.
{"formula": "GaAl2N3", "space_group": "Cc", "property": "point defect", "of": {"defect": "N on Ga's site"}, "method": {"name": "DD-RSH-CAM supercell at one k-point, with the atoms held where r²SCAN left them after a search in PBEsol, and corrected for its size", "program": "VASP 6.6.1, with our DFT code for the band gap and the permittivities, and pydefect 0.10.1 for the correction"}, "notes": ["Charges from +2 to −2 were calculated, in a supercell of 96 atoms whose images lie 10.8 Å apart. There, at one mean-value k-point, away from Γ, VASP relaxed 20 defect structures with PBEsol, and then, with r²SCAN, the best at each charge that the defect held. A relaxation stops, often at its first step in the second functional, once it is predicted to gain under 4 meV more in the first or 8 meV in the second, and that gain is counted. One that runs out of steps may have up to 50 meV left. The size correction (after Kumagai and Oba) uses a static permittivity of 8.5 to 8.6 by axis.", "Only the nearest neighbours are listed, so longer bonds may be left out.", "The remaining notes are on the crystal's structure and ground state.", "The gap in r²SCAN is typically 20 to 30% too narrow, by our tests."], "caution": "Some of these results are doubtful; see the notes after them.", "values": {"host_band_gap_eV": 5.34, "stable_charges": null, "transition_levels": [{"charges": "+2/+1", "above_valence_band_eV": 1.68, "below_conduction_band_eV": 3.67}, {"charges": "+1/0", "above_valence_band_eV": 2.67, "below_conduction_band_eV": 2.67}, {"charges": "0/-1", "above_valence_band_eV": 3.02, "below_conduction_band_eV": 2.32}, {"charges": "-1/-2", "above_valence_band_eV": 4.63, "below_conduction_band_eV": 0.72}]}, "structure": {"cell": {"a": 5.403, "b": 9.359, "c": 5.404, "beta": 109.48}, "sites": [["Ga", "4a", 0, 0.0844, 0], ["Al", "4a", 0, 0.2512, 0.4998], ["Al", "4a", 0.4993, 0.0831, 0.4998], ["N", "4a", 0.3692, 0.4123, 0.118], ["N", "4a", 0.3716, 0.245, 0.6281], ["N", "4a", 0.3837, 0.083, 0.1286]], "relaxed_in": "r²SCAN", "starting_structure": "a calculated one from the Alexandria database"}, "ground_state": {"method": "r²SCAN", "program": "our DFT code", "energy_above_hull_meV_per_atom": 18, "magnetic_order": "none"}, "notes_on_the_results": {"notes": ["VASP then ran DD-RSH-CAM on five of the defect's structures and on the perfect cell, with the atoms held. Those are the states that were stable in r²SCAN or might become so, and the hybrid hasn't tested any other charge. The valence-band top is the perfect cell's highest level, moved by r²SCAN's step from its k-point to the true top, and the gap of 5.3 eV is DD-RSH-CAM's by our DFT code. DD-RSH-CAM's share of exact exchange falls from 100% at short range to 22% at long range, which is the inverse of the crystal's electronic permittivity, and is half way between at 0.3 Å.", "The study in r²SCAN has these doubts. A separate search, for the crystal's doping limits, found this defect lower, with a formation energy at the valence-band top of 20.11 eV at a charge of −3. So which charges are stable isn't settled, nor is any level or energy that this undercuts. The hybrid ran only on its structures, so a level beside a charge of −3 isn't settled here either.", "As the Fermi level rises through the gap, the defect's charge seems to go from +2 to +1, then 0, then −1, then −2. (+2/+1) lies 1.68 eV above the valence-band top and 3.67 eV below the conduction-band bottom. (+1/0) lies 2.67 eV above the valence-band top and 2.67 eV below the conduction-band bottom. (0/−1) lies 3.02 eV above the valence-band top and 2.32 eV below the conduction-band bottom. (−1/−2) lies 4.63 eV above the valence-band top and 0.72 eV below the conduction-band bottom.", "Counting from the valence-band top, the study from r²SCAN's energies, in HSE06's gap of 4.6 eV, has (+2/+1) at 1.14 eV; (+1/0) at 2.17 eV; (0/−1) at 2.53 eV; (−1/−2) at 4.10 eV. That puts (+2/+1) 3.43 eV, (+1/0) 2.39 eV, (0/−1) 2.04 eV and (−1/−2) 0.46 eV below HSE06's conduction-band bottom.", "At a charge of +2, it has 4 N at 1.55 to 1.59 Å, where Ga had 4 N at 1.95 Å. At a charge of +1, with one unpaired electron and 87% of the atoms' spin on two N, it has 3 N at 1.51 Å, where Ga had 4 N at 1.95 Å (of which 1 N is now 2.41 Å away), and lies 0.3 Å off the site. At a charge of 0, it has 3 N at 1.56 Å, where Ga had 4 N at 1.95 Å (of which 1 N is now 3.02 Å away), and lies 0.9 Å off the site. At a charge of −1, with one unpaired electron and 67% of the atoms' spin on one N, it has 2 N at 1.48 to 1.51 Å, where Ga had 4 N at 1.95 Å (of which 2 N are now 2.44 to 3.09 Å away), and lies 1.0 Å off the site. At a charge of −2, it has 2 N at 1.51 to 1.57 Å, where Ga had 4 N at 1.95 Å (of which 2 N are now 2.62 to 3.15 Å away), and lies 1.1 Å off the site.", "At a charge of −1, DD-RSH-CAM leaves a force of 0.9 eV/Å, net of any in the perfect cell, on an atom, so that state might gain up to some tenths of an eV by relaxing.", "The remaining notes are on the crystal's structure and ground state.", "Another structure of this formula, one from the Materials Project in space group Cm, lies 12 meV per atom below the crystal."], "on_the_method": {"known_error": "This sort of defect wasn't checked systematically, but donors' levels deeper than 0.1 eV were 0.4 eV from measured ones on average, and anion vacancies' 0.2 eV."}}, "run_times": {"this_property": ["Our DFT code, r²SCAN DFPT permittivity and Born charges with their ground state (12 atoms, 80 k-points, further k-points of its own for the field's response): 24 s on 16 vCPUs (Intel Xeon).", "Our DFT code, RPA@r²SCAN dielectric matrix at one q-point with its ground state (12 atoms, 5 k-points, 1,156 empty bands, 150 eV screening cutoff): 19 s on 16 vCPUs (AMD EPYC).", "Our DFT code, DD-RSH-CAM single point (12 atoms, 36 k-points): 33 s on 16 vCPUs (AMD EPYC).", "Our DFT code, DD-RSH-CAM's screened stand-in single point with band energies (12 atoms, 36 k-points, bands at 1 k-point): 29 s on 16 vCPUs (AMD EPYC).", "Our DFT code, r²SCAN single point (12 atoms, 80 k-points): 8 s on 4 vCPUs (AMD EPYC).", "Our DFT code, HSE06 single point with band energies (12 atoms, 36 k-points, bands at 1 k-point): 21 s on 16 vCPUs (AMD EPYC).", "Our DFT code, r²SCAN single point with band energies (12 atoms, 135 k-points, bands at 4 k-points): 12 s on 4 vCPUs (AMD EPYC).", "Our DFT code, r²SCAN DFPT Γ-point phonons, permittivity and Born charges with their ground state (12 atoms, 80 k-points, further k-points of its own for the field's response): 26 s on 16 vCPUs (AMD EPYC).", "pydefect, finite-size charge corrections, 23 runs: 2 to 3 s each on 4 vCPUs (AMD EPYC), summing to 57 s.", "Its runs, timed or not, include those on the perfect crystal, and the semilocal search for the defect's structures."]}}